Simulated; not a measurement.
{"material": "TiPt₈ on InAlAs₂(001)", "family": "metallic compounds on III–V and II–VI semiconductors", "design": {"semiconductor": "InAlAs2", "face": "(001)", "contact": "TiPt8"}, "name": "TiPt₈ on InAlAs₂(001)", "semiconductor": "InAlAs2", "semiconductor_face": "(001)", "contact": "TiPt8", "contact_structure": "relaxed from COD 1522696", "contact_space_group": "I4/mmm", "spin": "none, so any magnetic order is left out", "terminating_element": null, "segregated_element": null, "method": "Periodic cells of alternating semiconductor and contact, each with two interfaces and its own orientation of the contact, which takes the strain. The learned potential PET-MAD chose each cell's endings and arrangement. Our DFT code then relaxed all but the semiconductor's middle in r²SCAN (PAW, 480 eV). A barrier joins r²SCAN's Fermi level to the bulk's HSE06 band edges through the electrostatic potential in that middle, with spin–orbit coupling in the valence edge. It and the interface energy are means of the cell's two interfaces. The interface energy is against the bulk semiconductor and the strained contact, whose strain energy is the learned potential's, at the chemical potentials given, which are in the middle of any range that is left free, and against the pure element for any added atoms. That with no reservoir has each cell at the potentials that favour it least, of those that the two crystals allow with the difference between the two mixed elements held as given. A relaxation has settled once its forces are under 0.12 eV/Å and the next step promises under 0.03 eV, or once they are under 0.35 eV/Å and two steps have gained under 0.03 eV.", "check_against_measurements": {"summary": "This method failed its comparison with measurements on such contacts. Against 47 published barriers of cleanly laid contacts on III–V crystals, nearly all pure metals and two on an antimony-covered face, it was 0.30 eV off (root mean square), and 0.19 eV too low on average. The difference between two contacts on one crystal was 0.22 eV off, which is worse than the 0.17 eV of predicting none, though the difference between two semiconductors under one metal did beat that. These compounds, the ordered alloys and interface energies are unchecked. So these values are this method's, and aren't known to be a real contact's.", "properties": {}}, "notes": ["arsenic's chemical potential is against its layers as r²SCAN relaxed them, which lie much further apart than in grey arsenic", "every interface is clean and at 0 K; the search lets the outer 3 to 4 Å of each crystal mix, which for a reactive metal can take up most or all of the contact, as that may be only 11 Å thick", "the search is short and can miss the lowest arrangement, and the barriers have no image lowering or band bending", "the k-mesh is shifted to leave out the zone's centre, so states at a band's very edge aren't sampled; a negative barrier means that the Fermi level lies in the band, and its size is rough", "VASP supplied the band edges' small steps from the k-mesh to the true extrema, and the spin–orbit shift", "the two mixed elements' chemical potentials differ as the energies of formation of InAs and AlAs do, or as nearly as the contact allows", "InAlAs₂ is an ordered crystal, which stands for the alloy with equal parts"], "caution": "Some of these results are doubtful; see the notes after them.", "electron_barrier_eV": 0.7, "hole_barrier_eV": 0.66, "hse06_band_gap_eV": 1.36, "interface_energy_J_per_m2": -0.1, "interface_energy_with_no_reservoir_J_per_m2": 0.04, "values_are": "means over the cells", "cells_without_a_result": 0, "barrier_standard_error_eV": 0.13, "barrier_standard_error_is": "from the difference between a cell's two interfaces", "chemical_potentials_against_the_elements_eV": {"In": -0.37, "Al": -0.85, "As": -0.37, "Ti": -2.2, "Pt": -0.28}, "cells": [{"contact_face": "(110)", "contact_strains_percent": [0.2, -0.5], "area_angstrom2": 69.1, "formula": "Al21As34In16Pt72Ti9", "electron_barrier_eV": 0.64, "hole_barrier_eV": 0.72, "interface_energy_J_per_m2": 0.0, "rough_electron_barriers_at_the_semiconductors_upper_and_lower_faces_from_the_field_in_its_middle_eV": [0.43, 0.85], "depth_of_the_deepest_atom_whose_bonding_differs_from_the_bulks_angstrom": 4.3, "k_mesh": [4, 4, 1], "largest_force_eV_per_angstrom": 0.09, "relaxation_settled": true, "thickest_mixed_layer_angstrom": 2.3, "contact_atoms": 81, "contact_atoms_over_3.6_angstrom_from_the_semiconductors": 51, "structure_from_the_learned_potential": {"lattice_angstrom": [[8.311, 0.0, 0.0], [0.0, 8.311, 0.0], [-2.556, -0.38, 43.029]], "species": ["Ti", "Ti", "Ti", "Pt", "Pt", "Pt", "Pt", "Pt", "Pt", "Pt", "Pt", "Al", "Al", "Al", "Al", "Pt", "Pt", "Pt", "Pt", "As", "Pt", "As", "As", "Pt", "As", "In", "In", "In", "In", "As", "As", "As", "As", "Al", "Al", "Al", "Al", "As", "As", "As", "As", "In", "In", "In", "In", "As", "As", "As", "As", "Al", "Al", "Al", "Al", "As", "As", "As", "As", "In", "In", "In", "In", "As", "As", "As", "As", "Al", "Al", "Al", "Al", "As", "As", "As", "As", "In", "In", "In", "In", "As", "As", "As", "As", "Pt", "As", "As", "Al", "Al", "Al", "Al", "Al", "Pt", "Pt", "Pt", "Pt", "Pt", "Pt", "Pt", "Pt", "Pt", "Pt", "Pt", "Pt", "Pt", "Ti", "Ti", "Pt", "Pt", "Ti", "Pt", "Pt", "Pt", "Pt", "Pt", "Pt", "Pt", "Pt", "Pt", "Pt", "Pt", "Pt", "Pt", "Pt", "Pt", "Pt", "Pt", "Pt", "Ti", "Ti", "Ti", "Pt", "Pt", "Pt", "Pt", "Pt", "Pt", "Pt", "Pt", "Pt", "Pt", "Pt", "Pt", "Pt", "Pt", "Pt", "Pt", "Pt", "Pt", "Pt", "Pt", "Pt", "Pt", "Pt", "Pt"], "cartesian_positions_angstrom": [[0.543, 1.73, -16.418], [6.224, 4.573, -16.385], [3.406, 7.306, -16.326], [0.574, 4.337, -16.174], [6.086, 7.286, -16.114], [3.182, 1.707, -16.067], [0.802, 7.3, -16.053], [6.116, 1.956, -16.069], [3.618, 4.617, -15.965], [7.592, 5.783, -14.351], [7.63, 0.531, -14.315], [4.601, 2.911, -14.215], [1.9, 0.574, -14.226], [7.556, 3.013, -14.18], [4.952, 5.999, -14.147], [4.616, 0.358, -14.094], [1.921, 3.336, -14.04], [2.483, 6.296, -13.97], [6.01, 4.248, -12.486], [0.334, 4.605, -12.444], [6.435, 7.108, -12.354], [3.42, 4.496, -12.308], [0.046, 0.302, -12.035], [2.471, 8.301, -11.897], [4.841, 0.367, -11.627], [6.13, 2.451, -10.473], [2.125, 6.172, -10.332], [6.206, 5.815, -10.112], [2.146, 1.754, -9.984], [8.199, 2.102, -8.727], [0.048, 6.167, -8.651], [4.138, 6.228, -8.563], [4.25, 2.202, -8.531], [-0.018, -0.006, -7.332], [0.014, 4.128, -7.27], [4.197, 8.356, -7.266], [4.131, 4.217, -7.16], [6.26, -0.004, -5.915], [6.253, 4.158, -5.897], [2.074, 0.013, -5.953], [2.047, 4.149, -5.874], [6.233, 6.233, -4.298], [6.233, 2.078, -4.298], [2.078, 6.233, -4.298], [2.078, 2.078, -4.298], [0.0, 6.233, -2.695], [0.0, 2.078, -2.695], [4.156, 6.233, -2.695], [4.156, 2.078, -2.695], [0.0, 0.0, -1.348], [0.0, 4.156, -1.348], [4.156, 8.311, -1.348], [4.156, 4.156, -1.348], [6.233, 0.0, 0.0], [6.233, 4.156, 0.0], [2.078, 0.0, 0.0], [2.078, 4.156, 0.0], [6.233, 6.233, 1.603], [6.233, 2.078, 1.603], [2.078, 6.233, 1.603], [2.078, 2.078, 1.603], [0.0, 6.233, 3.206], [0.0, 2.078, 3.206], [4.156, 6.233, 3.206], [4.156, 2.078, 3.206], [0.0, 0.0, 4.554], [0.0, 4.156, 4.554], [4.156, 8.311, 4.554], [4.156, 4.156, 4.554], [6.247, -0.079, 5.876], [6.223, 4.08, 5.99], [2.058, -0.024, 5.837], [2.096, 4.159, 5.949], [2.035, 2.026, 7.468], [6.278, 1.923, 7.56], [1.942, 6.245, 7.527], [6.291, 6.176, 7.555], [4.097, 7.094, 8.946], [4.101, 1.259, 8.954], [0.041, 7.307, 9.004], [0.027, 2.342, 9.161], [6.522, 6.017, 10.268], [2.382, 4.18, 10.743], [4.982, 4.111, 10.879], [7.718, 4.018, 10.884], [0.575, 6.807, 11.324], [3.787, 6.857, 11.352], [0.554, 1.375, 11.339], [3.805, 1.421, 11.371], [2.171, -0.017, 12.638], [2.216, 2.748, 12.75], [2.222, 5.521, 12.783], [5.018, 5.51, 12.948], [7.663, -0.042, 12.954], [5.045, 2.752, 12.973], [4.981, -0.031, 12.982], [7.716, 5.489, 12.986], [7.766, 2.774, 13.008], [3.469, 6.862, 14.888], [0.92, 4.202, 14.906], [0.808, 1.298, 14.906], [3.627, 1.449, 14.917], [3.622, 4.148, 14.956], [0.786, 6.92, 14.947], [6.371, 6.949, 14.974], [6.329, 4.099, 15.014], [6.362, 1.382, 15.018], [2.202, 5.533, 16.852], [4.968, 2.754, 16.89], [7.748, -0.013, 16.866], [2.218, 2.777, 16.874], [4.977, 0.008, 16.899], [7.774, 5.548, 16.91], [4.935, 5.519, 16.913], [7.745, 2.729, 16.911], [2.188, -0.031, 16.881], [6.374, 6.93, 18.936], [0.84, 4.159, 18.93], [3.6, 1.387, 18.932], [0.811, 1.357, 18.931], [3.567, 6.902, 18.93], [6.344, 4.127, 18.938], [3.583, 4.146, 18.96], [6.363, 1.37, 18.968], [0.822, 6.914, 18.958], [4.972, 2.758, 20.88], [7.748, -0.016, 20.878], [2.202, 5.53, 20.88], [4.931, 5.488, 20.885], [7.705, 2.715, 20.888], [2.161, 8.257, 20.89], [2.242, 2.803, 20.888], [5.012, 0.029, 20.886], [7.79, 5.568, 20.887], [3.586, 4.155, 22.804], [6.36, 1.361, 22.803], [0.823, 6.912, 22.819], [3.592, 1.39, 22.835], [6.38, 6.917, 22.823], [0.834, 4.163, 22.848], [6.351, 4.126, 22.839], [0.803, 1.357, 22.845], [3.572, 6.901, 22.845], [7.79, 5.506, 24.921], [2.187, 2.803, 24.899], [4.983, -0.022, 24.881], [2.189, 0.023, 24.919], [5.008, 5.528, 24.897], [7.749, 2.731, 24.877], [4.948, 2.738, 24.863], [7.74, -0.048, 24.907], [2.221, 5.558, 24.928]]}, "structure_relaxed_in_r2scan": {"lattice_angstrom": [[8.311, 0.0, 0.0], [0.0, 8.311, 0.0], [-2.543, -0.359, 43.0]], "species": ["Ti", "Ti", "Ti", "Pt", "Pt", "Pt", "Pt", "Pt", "Pt", "Pt", "Pt", "Al", "Al", "Al", "Al", "Pt", "Pt", "Pt", "Pt", "As", "Pt", "As", "As", "Pt", "As", "In", "In", "In", "In", "As", "As", "As", "As", "Al", "Al", "Al", "Al", "As", "As", "As", "As", "In", "In", "In", "In", "As", "As", "As", "As", "Al", "Al", "Al", "Al", "As", "As", "As", "As", "In", "In", "In", "In", "As", "As", "As", "As", "Al", "Al", "Al", "Al", "As", "As", "As", "As", "In", "In", "In", "In", "As", "As", "As", "As", "Pt", "As", "As", "Al", "Al", "Al", "Al", "Al", "Pt", "Pt", "Pt", "Pt", "Pt", "Pt", "Pt", "Pt", "Pt", "Pt", "Pt", "Pt", "Pt", "Ti", "Ti", "Pt", "Pt", "Ti", "Pt", "Pt", "Pt", "Pt", "Pt", "Pt", "Pt", "Pt", "Pt", "Pt", "Pt", "Pt", "Pt", "Pt", "Pt", "Pt", "Pt", "Pt", "Ti", "Ti", "Ti", "Pt", "Pt", "Pt", "Pt", "Pt", "Pt", "Pt", "Pt", "Pt", "Pt", "Pt", "Pt", "Pt", "Pt", "Pt", "Pt", "Pt", "Pt", "Pt", "Pt", "Pt", "Pt", "Pt", "Pt"], "cartesian_positions_angstrom": [[0.524, 1.698, -16.416], [6.209, 4.555, -16.376], [3.392, 7.299, -16.322], [0.57, 4.3, -16.183], [6.077, 7.282, -16.125], [3.175, 1.717, -16.061], [0.79, 7.256, -16.05], [6.079, 1.939, -16.084], [3.586, 4.616, -15.973], [7.602, 5.763, -14.371], [7.58, 0.509, -14.341], [4.591, 2.909, -14.217], [1.87, 0.559, -14.228], [7.552, 2.991, -14.188], [4.967, 6.021, -14.161], [4.608, 0.351, -14.09], [1.933, 3.359, -14.035], [2.49, 6.295, -13.967], [5.981, 4.256, -12.518], [0.291, 4.6, -12.435], [6.522, 7.09, -12.369], [3.399, 4.499, -12.306], [0.06, 0.464, -12.048], [2.505, 8.33, -11.913], [4.881, 0.324, -11.619], [6.213, 2.422, -10.53], [2.096, 6.211, -10.354], [6.185, 5.826, -10.114], [2.158, 1.806, -10.018], [8.213, 2.114, -8.694], [0.038, 6.178, -8.64], [4.105, 6.197, -8.559], [4.295, 2.182, -8.562], [-0.014, 0.001, -7.325], [0.023, 4.138, -7.254], [4.185, 8.343, -7.285], [4.137, 4.183, -7.168], [6.25, -0.003, -5.911], [6.256, 4.16, -5.883], [2.075, 0.009, -5.938], [2.059, 4.148, -5.859], [6.233, 6.233, -4.298], [6.233, 2.078, -4.298], [2.078, 6.233, -4.298], [2.078, 2.078, -4.298], [0.0, 6.233, -2.695], [0.0, 2.078, -2.695], [4.156, 6.233, -2.695], [4.156, 2.078, -2.695], [0.0, 0.0, -1.348], [0.0, 4.156, -1.348], [4.156, 8.311, -1.348], [4.156, 4.156, -1.348], [6.233, 0.0, 0.0], [6.233, 4.156, 0.0], [2.078, 0.0, 0.0], [2.078, 4.156, 0.0], [6.233, 6.233, 1.603], [6.233, 2.078, 1.603], [2.078, 6.233, 1.603], [2.078, 2.078, 1.603], [0.0, 6.233, 3.206], [0.0, 2.078, 3.206], [4.156, 6.233, 3.206], [4.156, 2.078, 3.206], [0.0, 0.0, 4.554], [0.0, 4.156, 4.554], [4.156, 8.311, 4.554], [4.156, 4.156, 4.554], [6.25, -0.063, 5.877], [6.219, 4.072, 5.983], [2.052, -0.026, 5.849], [2.096, 4.162, 5.95], [2.031, 2.029, 7.475], [6.277, 1.93, 7.579], [1.935, 6.243, 7.546], [6.272, 6.187, 7.534], [4.088, 7.098, 8.931], [4.101, 1.257, 8.95], [0.023, 7.272, 9.02], [0.021, 2.348, 9.155], [6.529, 5.938, 10.224], [2.473, 4.211, 10.728], [4.993, 4.119, 10.936], [7.838, 4.049, 10.911], [0.547, 6.828, 11.364], [3.781, 6.868, 11.343], [0.527, 1.369, 11.344], [3.828, 1.414, 11.378], [2.161, -0.001, 12.631], [2.226, 2.755, 12.728], [2.239, 5.552, 12.812], [4.995, 5.541, 12.999], [7.655, -0.013, 12.996], [5.034, 2.743, 13.015], [4.982, -0.036, 13.005], [7.71, 5.502, 13.043], [7.776, 2.789, 13.033], [3.475, 6.885, 14.91], [0.921, 4.189, 14.912], [0.832, 1.299, 14.916], [3.61, 1.447, 14.928], [3.617, 4.148, 14.963], [0.796, 6.912, 14.97], [6.37, 6.95, 14.99], [6.339, 4.098, 15.02], [6.357, 1.392, 15.03], [2.206, 5.532, 16.852], [4.965, 2.754, 16.889], [7.756, -0.011, 16.856], [2.218, 2.784, 16.894], [4.979, 0.001, 16.914], [7.78, 5.547, 16.924], [4.938, 5.513, 16.929], [7.746, 2.726, 16.93], [2.192, -0.028, 16.901], [6.376, 6.927, 18.931], [0.844, 4.166, 18.925], [3.604, 1.39, 18.927], [0.81, 1.354, 18.932], [3.566, 6.897, 18.938], [6.342, 4.126, 18.934], [3.588, 4.145, 18.968], [6.364, 1.368, 18.962], [0.819, 6.919, 18.961], [4.973, 2.758, 20.884], [7.748, -0.013, 20.877], [2.203, 5.527, 20.882], [4.936, 5.486, 20.882], [7.705, 2.724, 20.877], [2.166, 8.261, 20.879], [2.235, 2.801, 20.88], [5.013, 0.028, 20.877], [7.791, 5.564, 20.879], [3.578, 4.156, 22.796], [6.366, 1.358, 22.791], [0.826, 6.912, 22.801], [3.594, 1.384, 22.816], [6.382, 6.912, 22.81], [0.827, 4.166, 22.843], [6.343, 4.12, 22.837], [0.8, 1.352, 22.827], [3.569, 6.897, 22.839], [7.792, 5.495, 24.912], [2.178, 2.81, 24.876], [4.975, -0.035, 24.859], [2.19, 0.032, 24.9], [5.011, 5.519, 24.888], [7.75, 2.72, 24.837], [4.937, 2.72, 24.853], [7.741, -0.054, 24.906], [2.222, 5.564, 24.927]]}}, {"contact_face": "(100)", "contact_strains_percent": [6.3, -0.5], "area_angstrom2": 69.1, "formula": "Al20As33In16Pt49Ti6", "electron_barrier_eV": 0.77, "hole_barrier_eV": 0.59, "interface_energy_J_per_m2": -0.21, "rough_electron_barriers_at_the_semiconductors_upper_and_lower_faces_from_the_field_in_its_middle_eV": [0.91, 0.63], "k_mesh": [4, 4, 1], "largest_force_eV_per_angstrom": 0.05, "relaxation_settled": true, "thickest_mixed_layer_angstrom": 3.7, "contact_atoms": 55, "contact_atoms_over_3.6_angstrom_from_the_semiconductors": 26, "structure_from_the_learned_potential": {"lattice_angstrom": [[8.311, 0.0, 0.0], [0.0, 8.311, 0.0], [1.907, 0.273, 37.022]], "species": ["Pt", "Pt", "Pt", "Pt", "Pt", "Pt", "Al", "Ti", "Ti", "Pt", "Pt", "Pt", "Al", "Al", "Pt", "Pt", "Pt", "Pt", "Pt", "As", "Pt", "Al", "Pt", "Pt", "As", "As", "As", "In", "In", "In", "In", "As", "As", "As", "As", "Al", "Al", "Al", "Al", "As", "As", "As", "As", "In", "In", "In", "In", "As", "As", "As", "As", "Al", "Al", "Al", "Al", "As", "As", "As", "As", "In", "In", "In", "In", "As", "As", "As", "As", "Al", "Al", "Al", "Al", "As", "As", "As", "As", "In", "In", "In", "In", "As", "As", "As", "As", "As", "Al", "Al", "Al", "Al", "Pt", "Pt", "Pt", "Pt", "Pt", "Pt", "Pt", "Pt", "Pt", "Pt", "Ti", "Ti", "Pt", "Pt", "Pt", "Pt", "Pt", "Pt", "Pt", "Pt", "Pt", "Pt", "Pt", "Pt", "Ti", "Ti", "Pt", "Pt", "Pt", "Pt", "Pt", "Pt", "Pt", "Pt", "Pt", "Pt"], "cartesian_positions_angstrom": [[4.328, 1.809, -16.825], [0.168, 1.815, -16.818], [4.252, 4.614, -16.821], [0.242, 4.621, -16.814], [0.171, 7.295, -16.797], [4.314, 7.286, -16.727], [2.228, 3.191, -15.675], [6.387, 5.832, -15.586], [2.246, 6.086, -15.521], [6.418, 0.343, -15.414], [6.386, 3.202, -15.369], [2.261, 0.588, -15.314], [4.371, 1.712, -14.316], [0.074, 1.654, -14.285], [4.115, 4.33, -14.162], [0.315, 4.289, -14.156], [0.241, 7.366, -14.087], [4.355, 7.362, -14.0], [2.199, 2.406, -12.965], [6.572, 6.57, -12.946], [6.341, 1.782, -12.884], [2.246, 8.267, -12.811], [2.211, 5.834, -12.723], [6.372, 4.328, -12.05], [3.8, 4.163, -11.771], [0.612, 4.158, -11.754], [5.254, 8.233, -11.732], [2.134, 1.631, -10.328], [2.063, 6.793, -10.224], [6.306, 2.331, -10.201], [6.161, 6.021, -9.998], [4.17, 2.06, -8.66], [0.09, 2.057, -8.65], [0.031, 6.29, -8.597], [4.037, 6.236, -8.53], [-0.009, 0.033, -7.23], [0.038, 4.154, -7.293], [4.187, 8.338, -7.239], [4.111, 4.117, -7.256], [6.243, 0.007, -5.886], [6.239, 4.15, -5.947], [2.089, 0.008, -5.906], [2.066, 4.147, -5.889], [6.233, 6.233, -4.298], [6.233, 2.078, -4.298], [2.078, 6.233, -4.298], [2.078, 2.078, -4.298], [0.0, 6.233, -2.695], [0.0, 2.078, -2.695], [4.156, 6.233, -2.695], [4.156, 2.078, -2.695], [0.0, 0.0, -1.348], [0.0, 4.156, -1.348], [4.156, 8.311, -1.348], [4.156, 4.156, -1.348], [6.233, 0.0, 0.0], [6.233, 4.156, 0.0], [2.078, 0.0, 0.0], [2.078, 4.156, 0.0], [6.233, 6.233, 1.603], [6.233, 2.078, 1.603], [2.078, 6.233, 1.603], [2.078, 2.078, 1.603], [0.0, 6.233, 3.206], [0.0, 2.078, 3.206], [4.156, 6.233, 3.206], [4.156, 2.078, 3.206], [0.0, 0.0, 4.554], [0.0, 4.156, 4.554], [4.156, 8.311, 4.554], [4.156, 4.156, 4.554], [6.229, -0.058, 5.91], [6.228, 4.2, 5.91], [2.082, -0.056, 5.909], [2.082, 4.199, 5.912], [6.223, 2.071, 7.404], [2.09, 2.07, 7.407], [1.453, 6.229, 7.519], [6.857, 6.227, 7.521], [0.0, 2.056, 8.945], [4.157, 2.06, 8.992], [5.395, 6.234, 9.926], [2.896, 6.227, 9.928], [8.298, 6.222, 10.793], [4.144, 3.569, 10.919], [4.147, 0.586, 10.947], [8.298, 3.447, 10.946], [8.302, 0.678, 10.953], [6.237, 4.805, 11.775], [2.051, 4.804, 11.778], [2.063, 7.637, 11.796], [6.228, 7.638, 11.798], [6.243, 2.064, 11.94], [2.049, 2.063, 11.941], [4.148, 3.558, 13.354], [4.146, 0.584, 13.391], [8.304, 3.545, 13.405], [8.303, 0.586, 13.408], [4.147, 6.224, 13.428], [8.305, 6.221, 13.496], [6.226, 4.876, 14.626], [6.226, 7.564, 14.643], [2.072, 4.875, 14.628], [2.069, 7.563, 14.643], [2.073, 2.063, 14.783], [6.223, 2.064, 14.782], [8.302, 6.214, 16.068], [4.15, 6.216, 15.992], [8.3, 0.704, 16.156], [4.15, 0.71, 16.148], [8.304, 3.41, 16.161], [4.148, 3.415, 16.105], [6.236, 2.058, 17.434], [2.062, 2.058, 17.437], [6.222, 4.776, 17.432], [2.074, 4.774, 17.434], [6.216, 7.665, 17.473], [2.082, 7.666, 17.452], [8.308, 3.431, 18.848], [4.148, 3.424, 18.79], [8.302, 0.705, 18.821], [4.155, 0.722, 18.834], [8.303, 6.231, 18.863], [4.155, 6.257, 18.832]]}, "structure_relaxed_in_r2scan": {"lattice_angstrom": [[8.311, 0.0, 0.0], [0.0, 8.311, 0.0], [1.907, 0.29, 36.994]], "species": ["Pt", "Pt", "Pt", "Pt", "Pt", "Pt", "Al", "Ti", "Ti", "Pt", "Pt", "Pt", "Al", "Al", "Pt", "Pt", "Pt", "Pt", "Pt", "As", "Pt", "Al", "Pt", "Pt", "As", "As", "As", "In", "In", "In", "In", "As", "As", "As", "As", "Al", "Al", "Al", "Al", "As", "As", "As", "As", "In", "In", "In", "In", "As", "As", "As", "As", "Al", "Al", "Al", "Al", "As", "As", "As", "As", "In", "In", "In", "In", "As", "As", "As", "As", "Al", "Al", "Al", "Al", "As", "As", "As", "As", "In", "In", "In", "In", "As", "As", "As", "As", "As", "Al", "Al", "Al", "Al", "Pt", "Pt", "Pt", "Pt", "Pt", "Pt", "Pt", "Pt", "Pt", "Pt", "Ti", "Ti", "Pt", "Pt", "Pt", "Pt", "Pt", "Pt", "Pt", "Pt", "Pt", "Pt", "Pt", "Pt", "Ti", "Ti", "Pt", "Pt", "Pt", "Pt", "Pt", "Pt", "Pt", "Pt", "Pt", "Pt"], "cartesian_positions_angstrom": [[4.33, 1.798, -16.807], [0.162, 1.801, -16.793], [4.259, 4.604, -16.841], [0.249, 4.607, -16.83], [0.173, 7.294, -16.792], [4.318, 7.281, -16.733], [2.23, 3.174, -15.685], [6.393, 5.808, -15.602], [2.247, 6.07, -15.533], [6.416, 0.337, -15.401], [6.399, 3.196, -15.376], [2.266, 0.555, -15.311], [4.356, 1.718, -14.305], [0.091, 1.653, -14.264], [4.095, 4.332, -14.213], [0.35, 4.289, -14.196], [0.216, 7.343, -14.099], [4.349, 7.358, -14.016], [2.217, 2.386, -12.98], [6.551, 6.553, -12.948], [6.335, 1.804, -12.893], [2.245, 8.252, -12.81], [2.214, 5.804, -12.774], [6.378, 4.342, -11.998], [3.83, 4.15, -11.79], [0.609, 4.145, -11.756], [5.243, 8.246, -11.729], [2.148, 1.565, -10.342], [2.069, 6.813, -10.262], [6.311, 2.333, -10.179], [6.165, 6.052, -9.978], [4.165, 2.063, -8.658], [0.108, 2.06, -8.656], [0.052, 6.3, -8.606], [4.024, 6.24, -8.537], [-0.009, 0.037, -7.231], [0.041, 4.156, -7.301], [4.189, 8.337, -7.238], [4.116, 4.118, -7.257], [6.242, 0.006, -5.88], [6.243, 4.156, -5.946], [2.089, 0.01, -5.901], [2.066, 4.151, -5.889], [6.233, 6.233, -4.298], [6.233, 2.078, -4.298], [2.078, 6.233, -4.298], [2.078, 2.078, -4.298], [0.0, 6.233, -2.695], [0.0, 2.078, -2.695], [4.156, 6.233, -2.695], [4.156, 2.078, -2.695], [0.0, 0.0, -1.348], [0.0, 4.156, -1.348], [4.156, 8.311, -1.348], [4.156, 4.156, -1.348], [6.233, 0.0, 0.0], [6.233, 4.156, 0.0], [2.078, 0.0, 0.0], [2.078, 4.156, 0.0], [6.233, 6.233, 1.603], [6.233, 2.078, 1.603], [2.078, 6.233, 1.603], [2.078, 2.078, 1.603], [0.0, 6.233, 3.206], [0.0, 2.078, 3.206], [4.156, 6.233, 3.206], [4.156, 2.078, 3.206], [0.0, 0.0, 4.554], [0.0, 4.156, 4.554], [4.156, 8.311, 4.554], [4.156, 4.156, 4.554], [6.227, -0.056, 5.908], [6.227, 4.205, 5.912], [2.083, -0.056, 5.907], [2.083, 4.205, 5.912], [6.222, 2.073, 7.41], [2.086, 2.073, 7.41], [1.439, 6.232, 7.518], [6.871, 6.232, 7.52], [-0.001, 2.051, 8.936], [4.153, 2.062, 8.981], [5.397, 6.229, 9.943], [2.906, 6.23, 9.943], [8.306, 6.215, 10.859], [4.152, 3.525, 10.933], [4.154, 0.64, 10.973], [8.305, 3.43, 10.945], [8.308, 0.682, 10.954], [6.248, 4.802, 11.781], [2.053, 4.803, 11.78], [2.075, 7.637, 11.802], [6.232, 7.636, 11.804], [6.247, 2.061, 11.971], [2.052, 2.063, 11.975], [4.152, 3.563, 13.367], [4.152, 0.597, 13.423], [8.308, 3.542, 13.414], [8.305, 0.596, 13.423], [4.152, 6.228, 13.476], [8.309, 6.225, 13.55], [6.223, 4.874, 14.63], [6.22, 7.575, 14.653], [2.081, 4.871, 14.632], [2.082, 7.57, 14.643], [2.066, 2.066, 14.806], [6.236, 2.07, 14.802], [8.303, 6.224, 16.059], [4.151, 6.222, 15.993], [8.303, 0.703, 16.162], [4.156, 0.72, 16.16], [8.309, 3.41, 16.16], [4.148, 3.414, 16.1], [6.24, 2.066, 17.413], [2.063, 2.061, 17.417], [6.228, 4.781, 17.416], [2.071, 4.78, 17.422], [6.216, 7.668, 17.47], [2.085, 7.664, 17.437], [8.308, 3.432, 18.834], [4.151, 3.42, 18.779], [8.31, 0.723, 18.8], [4.151, 0.733, 18.83], [8.312, 6.239, 18.867], [4.154, 6.257, 18.811]]}}], "notes_on_the_results": {"notes": ["in all of its cells the two crystals have mixed, so the interface isn't abrupt: the barrier there is that of the mixed layer found, and not of the contact's own crystal and face, and the interface energy includes the heat of that reaction, as far as this thin cell and short search let it go", "the search could add or remove atoms at the chemical potentials given, as if from a reservoir, and the interface energy includes what that gained; had the two crystals been their only source, with pure elements left over or the alloy's proportions shifted, the same cells would give 0.04 J/m², or less if those elements reacted in turn", "along (001) this ordered alloy is a stack of pure planes, and the search tried only three of each face's four endings, so which parent compound's layer meets the contact, and a surplus of up to a plane, may come from that limit or from only a slight preference"]}, "run_times": ["structure search with the learned potential PET-MAD, 2 runs (124 to 152 atoms): 981 to 1,445 s each on 16 vCPUs (AMD EPYC).", "r²SCAN relaxation in our DFT code, 2 runs (124 to 152 atoms): 307 to 343 s each on 16 vCPUs (Intel Xeon).", "r²SCAN single point in our DFT code (152 atoms): 411 s on 60 vCPUs (AMD EPYC).", "r²SCAN single point in our DFT code (124 atoms): 259 s on 16 vCPUs (AMD EPYC)."]}